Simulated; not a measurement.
{"formula": "Ca3AuAl3Si2", "space_group": "P-62m", "property": "electric field gradients and quadrupole couplings", "method": {"name": "r²SCAN", "program": "dft", "known_error": "These runs use's own PAW data, which differ from the ground state's."}, "notes": ["The gradients are for atoms at rest. Vzz is the tensor's principal value of largest size. A coupling is the size of eQVzz/h, for the isotope's tabulated quadrupole moment Q (Stone, IAEA, INDC(NDS)-0833, 2021).", "Spin–orbit coupling is left out, which can move the gradients at and beside Au. In our tests it moved some heavy elements' by next to nothing, and Bi's in Bi₂Se₃ by over half."], "caution": "Some of these results are doubtful; see the notes after them.", "structure": {"cell": {"a": 6.934, "c": 4.382}, "sites": [["Ca", "3f", 0.4274, 0, 0], ["Au", "1a", 0, 0, 0], ["Al", "3g", 0.7585, 0, 0.5], ["Si", "2d", "1/3", "2/3", 0.5]], "relaxed_in": "r²SCAN", "starting_structure": "a calculated one from the Alexandria database"}, "values": {"sites": {"Ca": {"Vzz_1e21_V_per_m2": -0.66, "asymmetry": 0.13, "isotope": "43Ca", "quadrupole_coupling_size_MHz": 0.654, "highest_NQR_line_MHz": 0.14}, "Au": {"Vzz_1e21_V_per_m2": 1.49, "asymmetry": 0.0, "Vzz_axis": "along c", "isotope": "197Au", "quadrupole_coupling_size_MHz": 19.8, "highest_NQR_line_MHz": 9.88}, "Al": {"Vzz_1e21_V_per_m2": -1.23, "asymmetry": 0.44, "isotope": "27Al", "quadrupole_coupling_size_MHz": 4.36, "highest_NQR_line_MHz": 1.26}, "Si": {"Vzz_1e21_V_per_m2": -4.83, "asymmetry": 0.0}}}, "ground_state": {"method": "r²SCAN", "program": "dft", "energy_above_hull_meV_per_atom": 0, "magnetic_order": "none"}, "notes_on_the_results": {"notes": ["By Löwdin's projections in the DFT code, Au's d orbitals hold 9.50 electrons, and dxy + dx²−y² − (dxz + dyz)/2 − dz² is +0.09, with z along the axis of Vzz. These counts move charge from anions to cations, so they compare only between sites with like neighbours, and to about 0.03 electron. A positive imbalance makes Vzz more positive, but uneven p orbitals, which aren't counted, often outweigh it.", "The gradient at Au is less sure than the known error says. Those of linear gold(I) were 11 to 38% too small, and those of square-planar gold(III) up to 1.9 mm/s off, most of all where the measured one is near zero.", "At Ca, Al and Si, a coarser mesh of k-points may change the gradient by up to a quarter, or by 0.04 × 10²¹ V/m² where it is small."]}, "run_times": {"this_property": ["r²SCAN single point with electric field gradients (9 atoms, 2,736 k-points): 76 s on 4 vCPUs (Intel Xeon).", "r²SCAN single point with electric field gradients on a coarser k-mesh as a check (9 atoms, 1,215 k-points): 24 s on 4 vCPUs (Intel Xeon).", "r²SCAN single point (9 atoms, 539 k-points): 17 s on 4 vCPUs (AMD EPYC).", "Together these used 7.8 vCPU-minutes."]}}